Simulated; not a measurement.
{"formula": "Sr2MgCrN4", "space_group": "Pmmn", "property": "relaxed structure and formation energy", "method": {"name": "r²SCAN", "program": "dft", "known_error": "On compounds other than oxides and halides in our tests, it missed measured formation enthalpies by 0.06 eV per atom and volumes by 1.6% on average. Its competing phases and elements may have used any of our builds. Put on one zero, their energies agreed within 0.13 meV per atom in nine of ten, but about one magnetic run in fifty ended in another state."}, "notes": ["A learned potential took the relaxation's first steps, and DFT finished it. No distortion of lower symmetry was looked for, except any that an order of spins or orbitals brings, so the crystal may be unstable against one.", "The hull is built from a list of measured and predicted phases of these elements, in the same method. Most of those were relaxed by a learned potential and then loosely by DFT, which in a few left the potential's cell as it was.", "In our tests the cohesive energies of 22 transition metals missed by 0.4 eV per atom on average, and a compound carries its elements' errors in proportion.", "A label such as N1 counts that element's sites, in the structure's order.", "Our list of phases has no other structure of this formula, so none was compared.", "The gap in r²SCAN is typically 20 to 30% too narrow, by our tests."], "caution": "Some of these results are doubtful; see the notes after them.", "values": {"formation_energy_eV_per_atom": -0.968, "energy_above_hull_meV_per_atom": 49, "cohesive_energy_eV_per_atom": 4.46, "band_gap_eV": 1.19, "gap_is_direct": false, "least_direct_gap_eV": 1.23, "density_g_per_cm3": 4.25, "volume_Å3_per_atom": 15.0, "magnetic_order": "none", "dimensions_of_bonding": 3, "is_polar": false, "nearest_neighbours_Å": {"Cr–N": 1.73, "Mg–N": 2.04, "Sr–N": 2.53}, "neighbours": {"Sr": "7 N at 2.53 to 2.94 Å [1 more N at 3.54 Å]", "Mg": "4 N (2 at 2.04 and 2 at 2.14 Å) [MgN₄, with angles of 95, 105 and 135°]", "Cr": "4 N (2 at 1.73 and 2 at 1.75 Å) [CrN₄ tetrahedron, angles 104 to 117°]", "N1": "1 Cr at 1.75 Å, 1 Mg at 2.14 Å and 3 Sr (1 at 2.53 and 2 at 2.94 Å)", "N2": "1 Cr at 1.73 Å, 1 Mg at 2.04 Å and 4 Sr (2 at 2.64 and 2 at 2.71 Å)"}, "shortest_distances_of_other_pairs_Å": {"Sr–Cr": 3.15, "Sr–Mg": 3.22, "Sr–Sr": 3.44, "Mg–Cr": 3.47}, "lowest_mixture_of_other_formulas": [{"formula": "Sr5Cr2N7", "space_group": "P-1", "share_of_atoms": 0.7, "formation_energy_eV_per_atom": -1.092, "structure_is_by_analogy": true}, {"formula": "Mg3CrN4", "space_group": "Pmn2_1", "share_of_atoms": 0.2, "formation_energy_eV_per_atom": -0.878, "structure_is_from": "Alexandria"}, {"formula": "Mg3N2", "space_group": "Ia-3", "share_of_atoms": 0.083, "formation_energy_eV_per_atom": -0.922, "structure_is_from": "the Materials Project"}, {"formula": "N2", "space_group": "Pa-3", "share_of_atoms": 0.017, "formation_energy_eV_per_atom": -0.016, "structure_is_from": "the Materials Project"}], "energy_above_that_mixture_meV_per_atom": 49}, "structure": {"origin_choice": 2, "cell": {"a": 5.724, "b": 6.939, "c": 6.045}, "sites": [["Sr", "4e", 0.25, 0.0023, 0.2391], ["Mg", "2a", 0.25, 0.25, 0.7896], ["Cr", "2b", 0.25, 0.75, 0.8058], ["N", "4e", 0.25, 0.5346, 0.6554], ["N", "4f", 0.5119, 0.25, 0.0185]], "relaxed_in": "r²SCAN", "before_relaxation": {"source": "a calculated one from the Alexandria database", "space_group": "Pmmn", "origin_choice": 2, "cell": {"a": 5.767, "b": 7.013, "c": 6.071}, "sites": [["Sr", "4e", 0.25, 0.0026, 0.2373], ["Mg", "2a", 0.25, 0.25, 0.787], ["Cr", "2b", 0.25, 0.75, 0.8046], ["N", "4e", 0.25, 0.5345, 0.6536], ["N", "4f", 0.511, 0.25, 0.018]]}}, "notes_on_the_results": {"notes": ["In a separate calculation of its elastic constants at 0 K, a strain lowered the structure's energy, so it came out mechanically unstable. These values are for it undistorted.", "Through its 7 N, Sr shares edges with 6 Sr, 3 Mg and 3 Cr, and corners with 6 Sr, 1 Mg and 1 Cr. Through its 4 N, Mg shares edges with 6 Sr, and corners with 2 Sr and 4 Cr. Through its 4 N, Cr shares edges with 6 Sr, and corners with 2 Sr and 4 Mg.", "The formation energy is relative to fcc Sr (ferromagnetic in r²SCAN, unlike the real metal; the moments lower that metal by about 8 meV per Sr atom), hcp Mg, antiferromagnetic bcc Cr and N₂ molecules.", "No moments survive from a start with parallel spins.", "The band gap is indirect, from the zone-boundary point k = (0, 0, 0.5) to a point near k = (0, 0, 0.28). At their nearest, the two edges' k-points lie 0.23 Å⁻¹ apart. The least direct gap lies at the zone-boundary point k = (0, 0, 0.5). Here k is in the reciprocal axes of the conventional cell."]}, "run_times": {"relaxation_and_ground_state": ["The learned potential PET-OMat, first guess at the structure, which DFT may not use (16 atoms): 9 s on 4 vCPUs (Intel Xeon).", "r²SCAN single point, 2 runs (16 atoms): 13 s (36 k-points, spin-polarised) and 13 s (160 k-points) on 4 vCPUs (AMD EPYC).", "r²SCAN relaxation (16 atoms, 36 k-points, 6 steps): 16 s on 4 vCPUs (AMD EPYC).", "r²SCAN single point with band energies (16 atoms, 36 k-points, bands at 71 k-points): 11 s on 16 vCPUs (AMD EPYC).", "r²SCAN single point with band energies (16 atoms, 36 k-points, bands at 17 k-points): 10 s on 4 vCPUs (AMD EPYC).", "Together these used 7.0 vCPU-minutes."]}}